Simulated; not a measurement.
{"formula": "La2O3", "space_group": "P-3m1", "property": "the elastic constants, and the bulk, shear and Young's moduli, in a hybrid", "method": {"name": "small strains in a hybrid, starting from the crystal as relaxed in r²SCAN0", "program": "dft", "run_in": "r²SCAN0", "as_run": ["The DFT code strained the relaxed crystal in r²SCAN0. Its stresses are corrected for a coarse k-mesh by runs of r²SCAN."], "by_quantity": ["bulk modulus: r²SCAN0, Hill's mean"], "in_general": "The crystal is strained slightly along each independent direction, in the hybrid that relaxed it and its own magnetic order. Each cell's atoms are relaxed on a coarse k-mesh, and r²SCAN's change of stress on a fine one corrects for that, except in a magnetic or correlated insulator, or where a strain nearly closes r²SCAN's gap. The moduli are Hill's means at 0 K. The DFT code relaxes the crystal and each strained cell's atoms, and gives the stresses. Our own scripts combine them and fit the constants."}, "notes": ["The DFT code strained the relaxed crystal in r²SCAN0. Its stresses are corrected for a coarse k-mesh by runs of r²SCAN."], "caution": "Some of these results are doubtful; see the notes after them.", "structure": {"cell": {"a": 3.921, "c": 6.112}, "sites": [["La", "2d", "1/3", "2/3", 0.2465], ["O", "1a", 0, 0, 0], ["O", "2d", "1/3", "2/3", 0.6461]], "relaxed_in": "r²SCAN0", "starting_structure": "a calculated one from the Materials Project"}, "values": {"bulk_modulus_in_GPa": 128, "shear_modulus_in_GPa": 46, "Young's_modulus_in_GPa": 123}, "notes_on_the_results": {"notes": ["Elastic constants in GPa (atoms relaxed under strains of about 1%, x along a and y in the plane of a and b): C₁₁ = 225, C₁₂ = 132, C₁₃ = 88.5, C₃₃ = 140, C₄₄ = 68.3, C₁₄ = 33.4.", "A polycrystal, by Hill's mean: bulk modulus 128 GPa, shear modulus 46.1 GPa, Young's modulus 123 GPa, Poisson's ratio 0.34. The crystal is so anisotropic that the mean is only a rough guide, since Reuss's and Voigt's bounds put the shear modulus between 36.9 and 55.2 GPa.", "Held at r²SCAN0's lattice and not its own, and with its atoms relaxed, r²SCAN gives a bulk modulus of 127 GPa and a shear modulus of 44.7 GPa."]}, "run_times": {"this_calculation": ["r²SCAN relaxation in a fixed cell for the elastic constants, 5 runs (5 atoms, 288 k-points, 4 steps): 7 to 16 s each on 4 vCPUs, summing to 56 s.", "r²SCAN0 relaxation in a fixed cell for the elastic constants, 4 runs (5 atoms, 48 k-points): from 4 s (2 steps) to 13 s (3 steps) on 16 vCPUs, summing to 34 s.", "r²SCAN single point for the elastic constants, 8 runs (5 atoms): from 4 s (48 k-points) to 6 s (288 k-points) on 4 vCPUs (AMD EPYC), summing to 39 s.", "Together these used 15 vCPU-minutes."]}}